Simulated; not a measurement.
{"formula": "KPdPu2S4", "space_group": "Cmcm", "property": "magnetic ground state among collinear orders", "method": {"name": "r²SCAN", "program": "dft", "known_error": "On compounds of Ce, Yb and the actinides in our tests, it told rightly whether a magnet has a net moment or is an antiferromagnet in 29 of 41, and gave moments to 30 of 43 that have no magnetic order."}, "notes": ["The moments are spins alone, and a site's is that within a sphere whose radius is about 0.4 of its atom's shortest bond.", "A label such as S1 counts that element's sites, in the structure's order.", "The values with spin–orbit coupling rest on a further run, with no atom moved and the spins started along c. All the others leave it out. A small change in an actinide's spin doesn't show that the coupling matters little.", "The polarisation is averaged over about 0.1 eV.", "A partly filled 5f shell has several states in r²SCAN, and a calculation can end in one that is up to 0.1 eV per atom above the lowest, with another gap and another ranking of the magnetic orders. In our tests, r²SCAN's volumes for metals with moments on plutonium ran from 6% too small to 10% too large.", "The moments on plutonium are the spins alone, without the orbital moment, which opposes the spin and is usually as large or larger. The real moments on plutonium, and their order, may be quite different, and in many such metals they vanish. With five 5f electrons plutonium's real moment is about 1 μB at most, and with six it is zero, so a larger spin here doesn't mean a larger real moment.", "r²SCAN can give a metal moments that are too large, or that the real one lacks, and can choose the wrong order."], "caution": "Some of these results are doubtful; see the notes after them.", "structure": {"cell": {"a": 4.009, "b": 13.787, "c": 13.875}, "sites": [["K", "4c", 0, 0.1121, 0.25], ["Pd", "4c", 0, 0.8409, 0.25], ["Pu", "8f", 0, 0.3668, 0.0647], ["S", "4a", 0, 0, 0], ["S", "4c", 0, 0.4371, 0.25], ["S", "8f", 0, 0.2646, 0.6067]], "relaxed_in": "r²SCAN", "starting_structure": "a calculated one from the Alexandria database"}, "values": {"magnetic_order": "ferrimagnetic", "kind_of_order_is_decided_in_this_method": true, "net_moment_μB_per_formula_unit": 9.03, "magnetisation_T": 0.55, "site_moments_μB": {"Pd": -0.33, "Pu": 4.58, "S1": -0.09, "S2": -0.17, "S3": -0.1}, "spin_polarisation_at_fermi_level_percent": 85, "with_spin_orbit": {"sizes_of_spin_moments_μB": {"Pd": 0.18, "Pu": 4.38, "S": 0.09}, "net_spin_moment_μB_per_formula_unit": 8.97}, "without_it_on_the_same_k_points": {"sizes_of_spin_moments_μB": {"Pd": 0.32, "Pu": 4.58, "S": 0.11}, "net_spin_moment_μB_per_formula_unit": 9.04}, "list_of_orders": [{"order": "parallel spins on Pu with Pd opposed", "energy_meV_per_magnetic_atom": 0}, {"order": "spins opposed in all of the Pu–Pu pairs at 4.09 Å, none at 4.20 Å, none at 5.14 Å and all at 5.72 Å", "energy_meV_per_magnetic_atom": 5.0}, {"order": "spins opposed in none of the Pu–Pu pairs at 4.09 Å, none at 4.20 Å, all at 5.14 Å and none at 5.72 Å", "energy_meV_per_magnetic_atom": 26}, {"order": "spins opposed in none of the Pu–Pu pairs at 4.09 Å, all at 4.20 Å, none at 5.14 Å and none at 5.72 Å", "energy_meV_per_magnetic_atom": 27}]}, "ground_state": {"method": "r²SCAN", "program": "dft", "energy_above_hull_meV_per_atom": 34}, "notes_on_the_results": {"notes": ["By their coarse meshes of k-points, the list's energies can be several meV off.", "The pairs that S bridges at over 140° are Pd–S–Pu at 5.22 Å (174°), all opposed; and Pu–S–Pu at 5.72 Å (180°), all parallel.", "This is the lowest state found from 14 collinear starts. The list's distances and energies, per Pu, are from rougher runs with fewer k-points, on the structure relaxed from parallel spins. With the full k-points, and relaxed only where that promised a gain, the best other state whose large spins aren't parallel lies 4.7 meV per Pu higher. The list leaves out further states, from +31 up.", "The minority spin has a gap of 1.35 eV, with the Fermi level within 0.05 eV of its lower edge. DFT can miss strong correlation in the 5f bands of plutonium, so the real states at the Fermi level may be quite different.", "Spin–orbit coupling takes the ground state's density of states at the Fermi level from 0.60 to 0.79 per eV per atom. So large a change may come from a sharp peak, and is then unreliable."]}}